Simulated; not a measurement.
{"formula": "Mn3GeC", "space_group": "Pm-3m", "property": "orbital make-up of the electronic states", "method": {"name": "r²SCAN, with Löwdin's projections of the states", "program": "our DFT code", "known_error": "In our tests on 61 crystals, our DFT code and VASP agreed within 0.05 eV on a centre and 1 point on a share nine times in ten, but another choice of orbitals often changes a share by 10 to 60% of itself, and typically moves a centre by 0.1 eV, or by 0.3 for an early metal's d and 0.7 for a metal's p."}, "notes": ["Our DFT code projects the states on free atoms' orbitals, made orthogonal by Löwdin's method, and our own script averages over energy, so counts and shares are approximate.", "A shell's centre is the mean energy of the middle 80% of its filled states, over all its element's atoms, and its marks are the means around their 10% and 90% points. Its count includes its share of the bonds, so a formally empty shell has one too.", "Energies are from the Fermi level, and states are counted down to −12 eV, or −17 for Ge 4s, Ge 4p and C 2p. A shell may have gaps between its marks, so its centre is a mean and needn't be a level. Weight in a distant band can pull a mark far out, and the centre too.", "Densities of states are of both spins, and are converged to about 5%, except beside narrow peaks and in dips. Those at the Fermi level are averaged over about 0.1 eV, so beside a steep edge they take in its tail.", "The rest of the states lies in shells that aren't named, such as most elements' outer s, or in no orbital, as between the atoms. Most metals' empty p shells aren't projected on, so their neighbours' counts and shares take in part of that weight.", "The remaining notes are on the crystal's structure and ground state.", "A real form can lie above another if it is made at high pressure or temperature. DFT can also misrank two forms, as r²SCAN puts rutile above anatase, and hcp Co above bcc.", "r²SCAN can give a metal moments that are too large, or that the real one lacks, and can choose the wrong order."], "caution": "The crystal's structure or ground state is in some doubt; see the notes after the results.", "structure": {"cell": {"a": 3.998}, "sites": [["Mn", "3c", 0, 0.5, 0.5], ["Ge", "1a", 0, 0, 0], ["C", "1b", 0.5, 0.5, 0.5]], "relaxed_in": "r²SCAN", "starting_structure": "a calculated one from the Materials Project"}, "values": {"filled_shells": {"Mn 3d": {"electrons_per_atom": 5.6, "centre_eV": -2.93, "lower_mark_eV": -5.3, "upper_mark_eV": -0.9}, "Ge 4s": {"electrons_per_atom": 1.6, "centre_eV": -9.28, "lower_mark_eV": -10.1, "upper_mark_eV": -3.8}, "Ge 4p": {"electrons_per_atom": 3.3, "centre_eV": -3.69, "lower_mark_eV": -6.1, "upper_mark_eV": -1.1}, "C 2p": {"electrons_per_atom": 3.7, "centre_eV": -4.64, "lower_mark_eV": -6.6, "upper_mark_eV": -1.5}}, "states_at_the_fermi_level_per_eV_per_atom": 0.67, "mean_states_per_eV_per_atom_in_ranges_from_the_fermi_level": {"−1.5 to 0 eV": 0.62, "−0.3 to 0 eV": 0.59, "0 to 0.3 eV": 0.69, "0 to 1.5 eV": 0.51}, "shares_at_the_fermi_level_percent": {"Mn 3d": 77, "Ge 4p": 11, "C 2p": 4, "Ge 4s": 1, "the rest": 7}, "states_at_the_fermi_level_per_eV_per_atom_of_its_element": {"Mn 3d": 0.85, "Ge 4s": 0.024, "Ge 4p": 0.37, "C 2p": 0.13}}, "ground_state": {"method": "r²SCAN", "program": "our DFT code", "energy_above_hull_meV_per_atom": 53, "magnetic_order": "antiferromagnetic"}, "notes_on_the_results": {"notes": ["Within 1.5 eV of the Fermi level the density of states, per eV and atom and averaged over about 0.1 eV, is highest (1.09) at −1.40 eV. It stays above half of that from −1.58 to −0.78 eV. Within 1.5 eV of the Fermi level it is lowest (0.30) at −0.55 eV.", "The remaining notes are on the crystal's structure and ground state.", "The crystal lies 53 meV per atom above another structure of this formula, one built by analogy with a form of V₃GeC, in space group Cmcm.", "In its magnetic order, a distortion strains the crystal by up to 2.9%, which is averaged out in the structure that is given."]}, "run_times": {"this_property": ["Our DFT code, r²SCAN single point with density of states (10 atoms, 8×8×8 k-mesh, 15×15×15 k-mesh for the density of states, spin-polarised): 43 s on 16 vCPUs (AMD EPYC)."]}}